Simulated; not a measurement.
{"formula": "LiInSnF6", "space_group": "P-31c", "property": "relaxed structure and formation energy", "method": {"name": "r²SCAN", "program": "dft", "known_error": "On oxides and halides in our tests, it missed measured formation enthalpies by 0.07 eV per atom and volumes by 1% on average. Its competing phases and elements may have used any of our builds. Put on one zero, their energies agreed within 0.13 meV per atom in nine of ten, but about one magnetic run in fifty ended in another state."}, "notes": ["A learned potential took the relaxation's first steps, and DFT finished it. No distortion of lower symmetry was looked for, except any that an order of spins or orbitals brings, so the crystal may be unstable against one.", "The values with spin–orbit coupling rest on a further run, with no atom moved. All the others leave it out.", "The hull is built from a list of measured and predicted phases of these elements, in the same method. Most of those were relaxed by a learned potential and then loosely by DFT, which in a few left the potential's cell as it was.", "Through its 6 F, Li shares edges with 3 In, and corners with 6 Sn. Through its 6 F, In shares edges with 3 Li, and corners with 6 Sn. Through its 6 F, Sn shares corners with 6 Li and 6 In.", "Our list of phases has no other structure of this formula, so none was compared.", "The gap of a halide in r²SCAN is typically 25 to 35% too narrow, by our tests."], "values": {"formation_energy_eV_per_atom": -2.713, "energy_above_hull_meV_per_atom": 57, "cohesive_energy_eV_per_atom": 4.1, "band_gap_eV": 3.55, "gap_is_direct": false, "least_direct_gap_eV": 3.87, "density_g_per_cm3": 4.57, "volume_Å3_per_atom": 14.31, "magnetic_order": "none", "formation_energy_with_spin_orbit_eV_per_atom": -2.707, "band_gap_with_spin_orbit_eV": 3.53, "least_direct_gap_with_spin_orbit_eV": 3.85, "dimensions_of_bonding": 3, "is_polar": false, "nearest_neighbours_Å": {"Li–F": 2.04, "In–F": 2.08, "Sn–F": 2.41}, "neighbours": {"Li": "6 F at 2.04 Å [LiF₆ octahedron, angles 84 to 92°]", "In": "6 F at 2.08 Å [InF₆ octahedron, angles 81 to 93°]", "Sn": "6 F at 2.41 Å [SnF₆ octahedron]", "F": "1 Li at 2.04 Å, 1 In at 2.08 Å and 1 Sn at 2.41 Å"}, "shortest_distances_of_other_pairs_Å": {"Li–In": 3.1}, "lowest_mixture_of_other_formulas": [{"formula": "LiInF4", "space_group": "I4_1/a", "share_of_atoms": 0.667, "formation_energy_eV_per_atom": -2.953, "structure_is_from": "our own calculations"}, {"formula": "SnF2", "space_group": "Pbcn", "share_of_atoms": 0.333, "formation_energy_eV_per_atom": -2.406, "structure_is_from": "our own calculations"}], "energy_above_that_mixture_meV_per_atom": 57}, "structure": {"cell": {"a": 5.368, "c": 10.318}, "sites": [["Li", "2c", "1/3", "2/3", 0.25], ["In", "2d", "2/3", "1/3", 0.25], ["Sn", "2b", 0, 0, 0], ["F", "12i", 0.0061, 0.3617, 0.1407]], "relaxed_in": "r²SCAN", "before_relaxation": {"source": "a calculated one from the Alexandria database", "space_group": "P-31c", "cell": {"a": 5.474, "c": 10.393}, "sites": [["Li", "2c", "1/3", "2/3", 0.25], ["In", "2d", "2/3", "1/3", 0.25], ["Sn", "2b", 0, 0, 0], ["F", "12i", 0.0035, 0.3584, 0.1401]]}}, "notes_on_the_results": {"notes": ["The formation energy is relative to bcc Li, tetragonal In, grey Sn and F₂ molecules.", "The SnF₂ in the mixture lies 4 meV per atom below a measured form, which is in space group C2/c (COD 1523455).", "No moments survive from a start with parallel spins.", "The band gap is indirect, from a point near k = (0.33, 0.33, 0.41) to Γ. The least direct gap lies at Γ. Here k is in the reciprocal axes of the conventional cell."]}, "run_times": {"relaxation_and_ground_state": ["The learned potential PET-MAD, first guess at the structure, which DFT may not use (18 atoms): 20 s on 4 vCPUs (AMD EPYC).", "r²SCAN single point, 2 runs (18 atoms): 8 s (32 k-points) and 16 s (48 k-points, spin-polarised) on 4 vCPUs (Intel Xeon).", "r²SCAN relaxation (18 atoms, 48 k-points, 6 steps): 17 s on 4 vCPUs (Intel Xeon).", "r²SCAN relaxation (18 atoms, 196 k-points, 2 steps): 7 s on 16 vCPUs (AMD EPYC).", "r²SCAN single point with band energies, 3 runs (18 atoms, 48 k-points): from 7 s (bands at 21 k-points) to 16 s (bands at 36 k-points) on 4 vCPUs, summing to 34 s.", "r²SCAN+SOC single point with band energies (18 atoms, 32 k-points, bands at 10 k-points): 12 s on 16 vCPUs (Intel Xeon).", "Together these used 11 vCPU-minutes."]}}